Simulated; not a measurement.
{"formula": "C5H14AsF3O2P2", "space_group": "P-1", "property": "orbital make-up of the electronic states", "method": {"name": "r²SCAN+rVV10, with Löwdin's projections of the states", "program": "our DFT code", "known_error": "In our tests on 61 crystals, our DFT code and VASP agreed within 0.05 eV on a centre and 1 point on a share nine times in ten, but another choice of orbitals often changes a share by 10 to 60% of itself, and typically moves a centre by 0.1 eV, or by 0.3 for an early metal's d and 0.7 for a metal's p."}, "notes": ["Our DFT code projects the states on free atoms' orbitals, made orthogonal by Löwdin's method, and our own script averages over energy, so counts and shares are approximate.", "A shell's centre is the mean energy of the middle 80% of its filled states, over all its element's atoms, and its marks are the means around their 10% and 90% points. Its count includes its share of the bonds, so a formally empty shell has one too.", "What a shell has below the lowest energy that is counted, as in the 2s bands of N, O and F, is left out, so its count can be short.", "Energies are from the valence-band top, and states are counted down to −12 eV, or −17 for As 4s. A shell may have gaps between its marks, so its centre is a mean and needn't be a level. Weight in a distant band can pull a mark far out, and the centre too.", "The shares of the highest filled and the lowest empty state are means over any states that are degenerate with them. Those within 0.3 eV can differ, since a flatter band nearby can outweigh that state.", "The rest of the states lies in shells that aren't named, such as most elements' outer s, or in no orbital, as between the atoms.", "The remaining notes are on the crystal's structure and ground state.", "In a crystal of molecules, the gap in r²SCAN+rVV10 was typically 35 to 45% narrower than by G₀W₀ in our tests."], "values": {"filled_shells": {"C 2p": {"electrons_per_atom": 3.6, "centre_eV": -4.1, "lower_mark_eV": -6.3, "upper_mark_eV": -1.8}, "H 1s": {"electrons_per_atom": 0.6, "centre_eV": -4.48, "lower_mark_eV": -8.1, "upper_mark_eV": -2.8}, "As 4s": {"electrons_per_atom": 1.6, "centre_eV": -6.55, "lower_mark_eV": -9.8, "upper_mark_eV": -0.1}, "As 4p": {"electrons_per_atom": 1.4, "centre_eV": -4.42, "lower_mark_eV": -5.9, "upper_mark_eV": -0.8}, "P 3p": {"electrons_per_atom": 1.7, "centre_eV": -4.31, "lower_mark_eV": -7.7, "upper_mark_eV": -2.6}, "O 2p": {"electrons_per_atom": 5.0, "centre_eV": -2.0, "lower_mark_eV": -5.2, "upper_mark_eV": -0.3}, "F 2p": {"electrons_per_atom": 5.6, "centre_eV": -3.83, "lower_mark_eV": -6.4, "upper_mark_eV": -2.4}}, "shares_within_0.3_eV_of_the_valence_band_top_percent": {"O 2p": 52, "As 4s": 14, "C 2p": 13, "F 2p": 10, "As 4p": 6, "H 1s": 1, "P 3p": 1, "the rest": 4}, "shares_within_0.3_eV_of_the_conduction_band_bottom_percent": {"As 4p": 53, "F 2p": 11, "P 3p": 9, "H 1s": 5, "C 2p": 2, "O 2p": 2, "As 4s": 1, "the rest": 16}, "shares_of_the_highest_filled_state_percent": {"O 2p": 53, "As 4s": 14, "C 2p": 12, "F 2p": 10, "As 4p": 6, "H 1s": 1, "the rest": 3}, "shares_of_the_lowest_empty_state_percent": {"As 4p": 47, "F 2p": 10, "P 3p": 10, "H 1s": 9, "C 2p": 2, "O 2p": 1, "As 4s": 1, "the rest": 20}}, "structure": {"cell": {"a": 7.495, "b": 8.097, "c": 9.576, "alpha": 76.4, "beta": 78.27, "gamma": 64.69}, "sites": [["C", "2i", 0.0432, 0.4553, 0.3198], ["C", "2i", 0.1396, 0.6871, 0.0672], ["C", "2i", 0.2588, 0.9998, 0.2065], ["C", "2i", 0.2813, 0.6372, 0.3461], ["C", "2i", 0.3889, 0.3198, 0.8601], ["H", "2i", 0.0053, 0.3854, 0.2531], ["H", "2i", 0.021, 0.813, 0.1], ["H", "2i", 0.0892, 0.4245, 0.6518], ["H", "2i", 0.078, 0.6243, 0.0108], ["H", "2i", 0.0958, 0.357, 0.4171], ["H", "2i", 0.1341, 0.0537, 0.2883], ["H", "2i", 0.1383, 0.7262, 0.3971], ["H", "2i", 0.2036, 0.9911, 0.1125], ["H", "2i", 0.2558, 0.719, -0.0074], ["H", "2i", 0.2925, 0.2441, 0.8872], ["H", "2i", 0.3042, 0.4657, 0.8209], ["H", "2i", 0.3362, 0.0932, 0.1735], ["H", "2i", 0.357, 0.525, 0.4308], ["H", "2i", 0.4528, 0.3086, 0.9564], ["As", "2i", 0.3694, 0.9006, 0.6455], ["P", "2i", 0.239, 0.5223, 0.2225], ["P", "2i", 0.4274, 0.7756, 0.283], ["O", "2i", 0.4244, 0.3606, 0.1811], ["O", "2i", 0.4783, 0.2186, 0.5942], ["F", "2i", 0.1708, 0.076, 0.5513], ["F", "2i", 0.2505, 0.748, 0.6699], ["F", "2i", 0.2458, 0.9823, 0.8109]], "relaxed_in": "r²SCAN+rVV10", "starting_structure": "a measured one from the Crystallography Open Database"}, "ground_state": {"method": "r²SCAN+rVV10", "program": "our DFT code", "energy_above_hull_meV_per_atom": 34, "magnetic_order": "none"}, "notes_on_the_results": {"notes": ["The remaining notes are on the crystal's structure and ground state.", "Its volume ends 5% smaller than in the measured structure from which it began. The calculation leaves out thermal and zero-point expansion."]}, "run_times": {"this_property": ["Our DFT code, r²SCAN+rVV10 single point with density of states (54 atoms, 48 k-points, 432-point k-mesh for the density of states): 1.9 min on 16 vCPUs (AMD EPYC)."]}}